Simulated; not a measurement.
{"formula": "AuBi2", "space_group": "Pa-3", "property": "optical response and colour of a metal", "method": {"name": "r²SCAN+rVV10", "program": "dft", "known_error": "In our tests on 21 metals, its reflectance near 633 nm missed the measured one by 4 percentage points in the median, but by 19 to 28 in copper, TiN and AuAl₂, and in an earlier test by 38 in VN."}, "notes": ["The spectrum is that of independent particles, without local fields or spin–orbit coupling. The free electrons' damping isn't calculated, but taken as 0.1 eV. The transitions between bands are smeared by 0.1 eV, and their lifetimes, which would smooth peaks and dips, are left out.", "A reflectance is a flat surface's at normal incidence, and the colour is that of its mirror reflection in daylight. They and ε are means over polarisations. The film is free-standing and has that mean ε, and the sunlight is AM1.5G. The sphere is far smaller than the wavelength, and a value for a range is a mean over photon energy. The dip is the lowest clear local minimum from 390 to 750 nm, and its place is only rough.", "r²SCAN+rVV10 puts the filled d bands of Au too high, so any transitions from them begin too low, in a true metal by some tenths of an eV.", "The lowest plasmon is taken as the first energy at which ε₁ rises through zero with an ε₂ under 2, or under 5 if that zero is sharp. The strongest peak of energy loss can lie far higher. Over 8 eV ε₁ often grazes zero, so the plasmon can be many eV wide, and another zero could have counted. Its energy hasn't been tested against measurement."], "values": {"unscreened_plasma_energy_of_free_electrons_eV": 4.93, "lowest_plasmon_eV": 10.43, "interband_onset_eV": null, "reflectance_percent": {"450 nm": 68, "550 nm": 65, "633 nm": 70, "650 nm": 71}, "permittivity_at_633_nm": {"ε1": -15, "ε2": 27}, "dip_in_reflectance": {"wavelength_nm": 510, "reflectance_percent": 63}, "interband_ε2": {"0.5 eV": 78, "0.75 eV": 51, "1 eV": 52, "1.25 eV": 48, "1.5 eV": 46, "2 eV": 26, "3 eV": 15, "5 eV": 4.8}, "plasmonic_quality_−ε1/ε2_at_633_nm": 0.55, "colour_CIELAB": {"L*": 85, "a*": 4, "b*": -1, "C*": 4}, "sunlight_absorbed_by_an_opaque_piece_percent": 31, "daylight_through_a_10_nm_film_percent": 17, "absorption_of_a_small_sphere_in_water_um2_per_um3": {"400 to 700 nm": 11, "700 to 1350 nm": 3.0}, "mean_interband_ε2_from_800_to_2500_nm": 53}, "structure": {"cell": {"a": 6.933}, "sites": [["Au", "4a", 0, 0, 0], ["Bi", "8c", 0.3723, 0.3723, 0.3723]], "relaxed_in": "r²SCAN+rVV10", "starting_structure": "a calculated one, made by putting other elements into a structure from the Materials Project or the Crystallography Open Database and relaxing it with the learned potential PET-OMat"}, "ground_state": {"method": "r²SCAN+rVV10", "program": "dft", "energy_above_hull_meV_per_atom": 0, "magnetic_order": "none"}, "notes_on_the_results": {"notes": ["With the transitions between bands, the lowest plasmon lies at 10.43 eV, where the mean ε₁ rises through zero and ε₂, with the free electrons' part, is 1.1.", "The mean ε₂ of the transitions between bands is already over 1 at 0.3 eV, the lowest energy that is looked at, so no onset is given. A clear window, in which it stays under 1 just above the plasmon, is looked for only where the plasmon lies under 5 eV.", "The absorption of a small sphere of it in water has no strong, clear peak between 0.5 and 5 eV, but rises to 108 μm² per μm³ by 5 eV. The sphere's plasmon needs ε₁ near −3.5 and a small ε₂.", "The remaining notes are on the crystal's structure and ground state.", "Spin–orbit coupling takes the ground state's density of states at the Fermi level from 0.47 to 0.60 per eV per atom."]}, "run_times": {"this_property": ["r²SCAN+rVV10 single point with independent-particle optics (12 atoms, 250 k-points, 191 bands, k·p interpolation between the k-points): 95 s on 4 vCPUs (Intel Xeon)."]}}